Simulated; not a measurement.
{"formula": "Mo2GeB", "space_group": "P6_3/mmc", "property": "optical response and colour of a metal", "method": {"name": "r²SCAN", "program": "dft", "known_error": "In our tests on 21 metals, its reflectance near 633 nm missed the measured one by 4 percentage points in the median, but by 19 to 28 in copper, TiN and AuAl₂, and in an earlier test by 38 in VN."}, "notes": ["The spectrum is that of independent particles, without local fields or spin–orbit coupling. The free electrons' damping isn't calculated, but taken as 0.1 eV. The transitions between bands are smeared by 0.1 eV, and their lifetimes, which would smooth peaks and dips, are left out.", "A reflectance is a flat surface's at normal incidence, and the colour is that of its mirror reflection in daylight. They and ε are means over polarisations. The film is free-standing and has that mean ε, and the sunlight is AM1.5G. The sphere is far smaller than the wavelength, and a value for a range is a mean over photon energy. The dip is the lowest clear local minimum from 390 to 750 nm, and its place is only rough.", "The lowest plasmon is taken as the first energy at which ε₁ rises through zero with an ε₂ under 2, or under 5 if that zero is sharp. The strongest peak of energy loss can lie far higher. Over 8 eV ε₁ often grazes zero, so the plasmon can be many eV wide, and another zero could have counted. Its energy hasn't been tested against measurement."], "values": {"unscreened_plasma_energy_of_free_electrons_eV": 4.75, "least_unscreened_plasma_energy_over_polarisations_eV": 4.58, "polarisation_of_plasmon_and_onset": "none, as they are those of the mean ε", "lowest_plasmon_eV": 21.82, "interband_onset_eV": null, "reflectance_percent": {"450 nm": 43, "550 nm": 48, "633 nm": 56, "650 nm": 57}, "permittivity_at_633_nm": {"ε1": -0.36, "ε2": 23}, "dip_in_reflectance": {"wavelength_nm": 510, "reflectance_percent": 41}, "interband_ε2": {"0.5 eV": 30, "0.75 eV": 19, "1 eV": 15, "1.25 eV": 21, "1.5 eV": 23, "2 eV": 21, "3 eV": 14, "5 eV": 16}, "plasmonic_quality_−ε1/ε2_at_633_nm": 0.02, "colour_CIELAB": {"L*": 75, "a*": 7, "b*": 7, "C*": 9}, "sunlight_absorbed_by_an_opaque_piece_percent": 47, "daylight_through_a_10_nm_film_percent": 28, "width_of_hyperbolic_range_eV": 0.0, "absorption_of_a_small_sphere_in_water_um2_per_um3": {"400 to 700 nm": 13, "700 to 1350 nm": 5.0}, "mean_interband_ε2_from_800_to_2500_nm": 20}, "structure": {"cell": {"a": 3.223, "c": 12.037}, "sites": [["Mo", "4f", "1/3", "2/3", 0.5966], ["Ge", "2c", "1/3", "2/3", 0.25], ["B", "2a", 0, 0, 0]], "relaxed_in": "r²SCAN", "starting_structure": "a calculated one from the Open Quantum Materials Database"}, "ground_state": {"method": "r²SCAN", "program": "dft", "energy_above_hull_meV_per_atom": 98, "magnetic_order": "none"}, "notes_on_the_results": {"notes": ["The free electrons' plasma energy is 4.75 eV (4.6 across c and 5.1 along c). The mean ε₁ first rises through zero at 1.00 eV, but with an ε₂ of 17 that is too damped to count as a plasmon. The lowest zero that is sharp, or has little loss, is the plasmon at 21.82 eV.", "Up to 8 eV, the mean ε₂ of the transitions between bands has local peaks of 31 at 1.7 eV, 19 at 4.4 eV and 9.6 at 7.5 eV. It is already over 1 at 0.3 eV, the lowest energy that is looked at, so no onset is given. A clear window, in which it stays under 1 just above the plasmon, is looked for only where the plasmon lies under 5 eV.", "At 633 nm, by axis, ε is 1.4 + 21i across c and −3.8 + 26i along c. Depending on the polarisation, it reflects 53% across c and 61% along c, a contrast of 7 points by the unrounded values.", "Between 0.5 and 5 eV, a small sphere of it in water absorbs with its most prominent peak at 2.32 eV, where its cross-section for each volume is 16 μm² per μm³ and ε is 2.3 + 10i for the polarisation that absorbs most. By 5 eV that cross-section has risen further, to 33. The sphere's plasmon needs ε₁ near −3.5 and a small ε₂.", "From 1.79 eV to 2.89 eV, ε₁ is negative for one polarisation and positive for another, and that is the widest of several such stretches. But to count as hyperbolic it has to be larger in size than ε₂ in both, and no such range is 0.05 eV wide. Within that stretch it comes nearest at 2.64 eV, where ε is 9.7 + 9.8i across c and −2.1 + 16i along c."]}, "run_times": {"this_property": ["r²SCAN single point with independent-particle optics (8 atoms, 784 k-points, 103 bands, k·p interpolation between the k-points): 55 s on 4 vCPUs (AMD EPYC)."]}}